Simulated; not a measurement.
{"step": "SiH4* → SiH3* + H*", "face": "Mo₅Si₃(110)", "about": "Part of a network of reactions for the thermal atomic layer deposition of Mo5Si3 on itself. The slab was cut from the crystal at rev-vdW-DF2's lattice (a = 9.661, c = 4.905 Å), and is 6.8 Å thick, with its lowest 39% of atoms held and Si outermost. In rev-vdW-DF2 it had the lowest surface energy of 18 endings of 3 low-index faces that aren't polar, each in its smallest cell, at chemical potentials midway between those of the film's equilibria with its two neighbouring solids. In rev-vdW-DF2's tests of this slab with Cl, CO and an adatom, a finer k-mesh than the energies' moved an energy of adsorption by up to 0.01 eV (0.7%), a wider cell (where the site was the same) by 0.010 eV (0.5%), and more held layers by 0.11 eV (5.8%), where the percentages are of those energies' mean size.", "method": "Plane-wave PAW DFT in our DFT code. rev-vdW-DF2 made the structures and vibrations, from starts that learned potentials proposed, and r²SCAN+rVV10, optB88-vdW and RPBE are single points on those structures. optB88-vdW is close kin to rev-vdW-DF2, so their agreement shows little, and RPBE has no dispersion, so it binds large fragments too weakly. A star marks what is adsorbed. Each fragment is alone in its cell on a clean face, where a film that grows is crowded and rough. Energies are electronic, with no zero-point energy unless they say so. The slab is Mo30Si24, with its lowest 21 atoms held, in a cell of 1.01 nm² by 22.5 Å, with a dipole correction. Its k-mesh is 2×2 shifted for structures and 3×3 for energies, which are extrapolated from a Gaussian smearing of 0.2 eV. Each energy had a search for lower electronic states. rev-vdW-DF2's also tested for a magnet, and the other methods have spin only where it found one. Wavenumbers are with the slab held still, so by the reduced mass the stretch of a bond to one of its atoms is too low, by up to about half where that atom is much the lighter. Reactants and products are each at their lowest found, and apart, from runs that aren't among those timed here. For a metal complex that any cycle doses, a whole silane, H2, O2, O3 and N2O, that is only among the forms in which it lands from the gas. Free molecules and solids were relaxed in rev-vdW-DF2 too, in cells and meshes of their own, and each method has one cutoff for them and the slab. Atoms count as bonded within 1.22 times the sum of their covalent radii plus 0.1 Å, and hollows of different stacking aren't told apart.", "search": "The learned potential PET-MAD began 18 scans and 40 guesses with the bonds half made, and refined the lowest, which it also tried at 24 other places. Another learned potential climbed from 32 copies of the lowest tops. DFT tried 2 of the lowest paths, and a lower one may exist. Moves between sites and conformers are taken to be faster than the step. One calculator jumped between all these structures, which is the likely cause of any warning on its trajectory's energy.", "known_errors": ["Against 15 barriers of small molecules on Ru, Rh, Ir and NiAl, derived from measurements (three are those of functionals that match molecular beams, one of them RPBE), the mean absolute error was 0.41 eV (46% of the mean size) in rev-vdW-DF2, 0.50 (55%) in r²SCAN+rVV10, 0.35 (39%) in optB88-vdW and 0.16 (18%) in RPBE. On average rev-vdW-DF2 put the 7 from the gas 0.56 eV (77%) too low, the 5 splittings on the surface 0.29 eV (31%) too low and the 3 recombinations 0.28 eV (22%) too high. In rev-vdW-DF2, 29 differences between them of over 0.2 eV (0.87 on average) were 58% off, and 86% had the right sign. So rev-vdW-DF2 missed our pass mark (0.2 eV and 25%, with differences under 50% off and 85% right in sign). RPBE met it. Trends between faces are barely tested. No measured case had a halogen, a precursor or a large ligand, or was on Mo or a silicide.", "A random 162 steps were searched again on PET-MAD alone, about three times as hard and from another seed. In rev-vdW-DF2 its top was over 0.1 eV lower (about 14% of a typical barrier) in 24, and that much higher in 11. Only 10 of the lower ones were converged saddles that lead to the products, and those were at most 0.5 eV lower.", "As a test of the program alone, VASP made r²SCAN+rVV10 single points on the same structures for 1099 steps of smaller fragments without spin. Its barriers differed from our DFT code's by a mean 0.004 eV (0.6% of their mean size), and by at most 0.03."], "outcome": "On the lowest proposed path DFT couldn't converge this step's saddle, so the barrier is only an estimate, which may be too high or too low. The top is no stationary point: DFT relaxed it with its reacting coordinates held where PET-MAD's path was highest, and with springs on any other bond within the adsorbate that was about to part. ", "reaction_energy_eV": {"rev-vdW-DF2": -0.72, "r²SCAN+rVV10": -0.73, "optB88-vdW": -0.76, "RPBE": -0.71, "range": "0.05 eV, 7% of their mean size (0.04 eV without RPBE)", "signs": "agree"}, "in_rev-vdW-DF2": {"apart": {"SiH4*": "Si to 2 Mo; H to 1 Mo (×2)", "H*": "H to 2 Mo", "SiH3*": "Si to 2 Mo; H to 1 Mo"}, "at_the_top": {"bonds_to_the_slab_Å": {"Si1–Mo(s)": [2.5, 2.7], "H3–Si(s)": [1.53], "H5–Mo(s)": [1.85]}, "own_bonds_Å": {"Si1–H2": 1.5, "Si1–H4": 1.5, "Si1–H5": 1.62}, "bader_charge_e": -0.76, "bader_charges_e": {"Si1": 1.65, "H2": -0.65, "H3": -0.56, "H4": -0.64, "H5": -0.57}, "work_function_eV": {"clean": 4.92, "with_it": 4.82}, "d_band_centre_of_the_bonded_atoms_when_clean_eV": -0.32, "largest_move_of_a_slab_atom_Å": 0.2, "wavenumbers_cm-1": "634i 90 206 303 314 490 589 618 668 933 1370 1550 1878 2086 2096"}}, "doubts": ["Some of these results are doubtful; see the notes after them."], "notes_on_the_results": {"doubts": ["On PET-MAD the molecule broke as it landed in 18 of 32 tries, so it probably also has a faster way to split than this one."]}, "run_times": ["a search for a fragment's poses with the learned potential PET-MAD (59 atoms): 253 s on 16 vCPUs (AMD EPYC).", "a search for a step's saddles with the learned potential PET-MAD (59 atoms): 931 s on 16 vCPUs (AMD EPYC).", "rev-vdW-DF2 search for a saddle and its ends in our DFT code, with the learned potential PET-MAD choosing the steps, 2 runs (59 atoms): 311 to 1,644 s each on 16 vCPUs (Intel Xeon).", "rev-vdW-DF2 relaxation of a slab in our DFT code (54 atoms): 20 s on 16 vCPUs (AMD EPYC).", "rev-vdW-DF2 single point on a slab in our DFT code, with a search for lower electronic states, 3 runs (54 to 59 atoms): 14 to 160 s each on 16 vCPUs (AMD EPYC, Intel Xeon).", "r²SCAN+rVV10 single point on a slab in our DFT code, with a search for lower electronic states, 2 runs (54 to 59 atoms): 105 to 268 s each on 16 vCPUs (Intel Xeon).", "optB88-vdW single point on a slab in our DFT code, with a search for lower electronic states, 2 runs (54 to 59 atoms): 19 to 58 s each on 16 vCPUs (AMD EPYC, Intel Xeon).", "RPBE single point on a slab in our DFT code, with a search for lower electronic states, 2 runs (54 to 59 atoms): 16 to 23 s each on 16 vCPUs (AMD EPYC).", "searches for saddles and their ends with a learned potential, and not DFT (59 atoms): 24 s on one shared H100.", "rev-vdW-DF2 force constants of an adsorbate by finite differences in our DFT code (59 atoms): 574 s on 16 vCPUs (Intel Xeon)."]}